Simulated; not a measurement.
{"formula": "BaTi3(BO3)4", "space_group": "C2", "property": "orbital make-up of the electronic states", "method": {"name": "r²SCAN+U (U = 1.4 eV on Ti), with Löwdin's projections of the states", "program": "our DFT code", "known_error": "In our tests on eleven compounds of Cr to Ni, VASP's U, which acts on other orbitals than our DFT code's, gave the d states 1 to 9 points more of the valence edge, in one made the lowest empty state another band's, and moved the d states' centre up by up to 0.4 eV and the anion's p down by up to 0.6 in the five where those were compared, while another choice of orbitals often changes a share by 10 to 60% of itself."}, "notes": ["Our DFT code projects the states on free atoms' orbitals, made orthogonal by Löwdin's method, and our own script averages over energy, so counts and shares are approximate.", "A shell's centre is the mean energy of the middle 80% of its filled states, over all its element's atoms, and its marks are the means around their 10% and 90% points. Its count includes its share of the bonds, so a formally empty shell has one too.", "What a shell has below the lowest energy that is counted, as in the 2s bands of N, O and F, is left out, so its count can be short.", "Energies are from the valence-band top, and states are counted down to −12 eV, or −17 for Ba 5p. A shell may have gaps between its marks, so its centre is a mean and needn't be a level. Weight in a distant band can pull a mark far out, and the centre too.", "The U lowers the filled states of the shell that it acts on and raises the empty ones, so these figures depend on its size.", "The shares of the highest filled and the lowest empty state are means over any states that are degenerate with them. Those within 0.3 eV can differ, since a flatter band nearby can outweigh that state.", "The rest of the states lies in shells that aren't named, such as most elements' outer s, or in no orbital, as between the atoms. Most metals' empty p shells aren't projected on, so their neighbours' counts and shares take in part of that weight.", "The empty d shell of Ba is projected on for the shares, and not for the counts.", "The d shell of Ba is wide enough to take in part of the neighbours' states, so its weight in the filled states can be too high.", "These states are calculated without spin–orbit coupling, which would split Ba 5p.", "The remaining notes are on the crystal's structure and ground state.", "r²SCAN+U can choose the wrong magnetic order, or give one to a crystal that really has none.", "A U can give moments to a compound with one d electron that really has none, as it does the metal SrVO₃, and VO₂, whose ions really pair.", "With a U, an order of the d orbitals can distort a crystal far more than it really does."], "caution": "The crystal's structure or ground state is in some doubt; see the notes after the results.", "values": {"filled_shells": {"Ba 5p": {"electrons_per_atom": 5.9, "centre_eV": -12.36, "lower_mark_eV": -12.5, "upper_mark_eV": -9.5}, "Ti 3d": {"electrons_per_atom": 2.0, "centre_eV": -4.24, "lower_mark_eV": -8.3, "upper_mark_eV": 0.0}, "B 2p": {"electrons_per_atom": 1.0, "centre_eV": -6.95, "lower_mark_eV": -8.0, "upper_mark_eV": -5.1}, "O 2p": {"electrons_per_atom": 4.9, "centre_eV": -5.33, "lower_mark_eV": -8.4, "upper_mark_eV": -3.2}}, "shares_within_0.3_eV_of_the_valence_band_top_percent": {"Ti 3d": 82, "O 2p": 14, "B 2p": 1, "the rest": 2}, "shares_within_0.3_eV_of_the_conduction_band_bottom_percent": {"Ti 3d": 84, "O 2p": 11, "B 2p": 2, "Ba 5d": 1, "the rest": 2}, "shares_of_the_highest_filled_state_percent": {"Ti 3d": 81, "O 2p": 16, "B 2p": 1, "the rest": 2}, "shares_of_the_lowest_empty_state_percent": {"Ti 3d": 83, "O 2p": 11, "B 2p": 4, "Ba 5d": 1, "the rest": 2}}, "structure": {"cell": {"a": 7.783, "b": 9.63, "c": 6.251, "beta": 112.01}, "sites": [["Ba", "2a", 0, 0, 0], ["Ti", "2a", 0, 0.4415, 0], ["Ti", "4c", 0.2253, 0.7708, 0.5589], ["B", "2b", 0, 0.0514, 0.5], ["B", "2b", 0, 0.4935, 0.5], ["B", "4c", 0.2194, 0.7168, 0.0628], ["O", "2b", 0, 0.6349, 0.5], ["O", "2b", 0, 0.9065, 0.5], ["O", "4c", 0.0603, 0.4209, 0.346], ["O", "4c", 0.104, 0.1196, 0.4014], ["O", "4c", 0.1806, 0.5758, 0.0287], ["O", "4c", 0.1835, 0.7886, 0.224], ["O", "4c", 0.1988, 0.2825, 0.0749]], "relaxed_in": "r²SCAN+U (U = 1.4 eV on Ti)", "starting_structure": "a calculated one from the Alexandria database"}, "ground_state": {"method": "r²SCAN+U", "program": "our DFT code", "energy_above_hull_meV_per_atom": 38, "magnetic_order": "antiferromagnetic", "kind_of_order_is_decided_in_this_method": false}, "notes_on_the_results": {"notes": ["The highest energy at which Ba 5p holds most of the states is −12.20 eV, and the next band begins 2.60 eV above that.", "The remaining notes are on the crystal's structure and ground state.", "The crystal's relaxation began in space group R32 with 20 atoms in the primitive cell, and didn't keep that symmetry.", "Against the structure on which the magnetic orders were first compared, the lowest one's relaxation strains the crystal by up to 1.3% and shifts atoms by up to 0.09 Å.", "The electrons with a U may settle in several states, and this is the lowest that a search found in this cell."]}, "run_times": {"this_property": ["Our DFT code, r²SCAN+U single point with density of states, 2 runs (40 atoms, 75 k-points, 500-point k-mesh for the density of states, spin-polarised): 12 to 15 min each on 16 vCPUs (AMD EPYC).", "Of these, the runs added for the analysis of the shells (methods run: r²SCAN+U) used 3.2 vCPU-hours.", "Of these, the runs added for the analysis of the band edges (methods run: r²SCAN+U) used 4.0 vCPU-hours.", "A calculation may also rest on runs that weren't added for it."]}}